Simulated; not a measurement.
{"what": "The passage of one Hf atom through graphene with a trivacancy.", "series": ["Metals through graphene with a trivacancy (the metal changes)", "Hf through openings in graphene (the opening changes)"], "method": "Plane-wave PAW DFT in our DFT code, with a smooth cutoff about 390 eV, Gaussian smearing of 0.05 eV, a dipole correction and a search for lower electronic states at each minimum and top. Structures, and every value that names no other method, are from r²SCAN+rVV10 on a shifted 2×2 k-mesh, at its own lattice constant. The values of HSE06+rVV10, rev-vdW-DF2, RPBE are single points at those structures, and not their own minima or saddles. HSE06's rVV10 has our DFT code's own fitted damping. RPBE has no dispersion. Each value under energies includes the change that r²SCAN+rVV10 gave on a shifted 4×4 k-mesh. The periodic cell is neutral, with one guest, and the sheet free-standing, with no substrate, metal film or field. Energies are static, with no zero-point or thermal terms, and with collinear spin and no spin–orbit coupling.", "search": "The learned potential PET-MAD-S 1.6 proposed the structures: it dropped the atom on up to ten spots of each face (or of one, where they're alike) and put it at 16 random places in the sheet, all within 2.9 Å of the defect's middle, and relaxed 1 way through, of which 1 had its minima relaxed in DFT. The minima and tops given here were then relaxed in r²SCAN+rVV10, with every atom free and the cell fixed, the tops by a climbing elastic band. The atom was also dropped into the widest channel in r²SCAN+rVV10 itself. The path is the lowest over all those hops, which may be joined through copies by symmetry. Hops that looked far lower than the highest weren't climbed. No path was tried on which the atom stays behind in place of one of the sheet's, so a lower route may exist.", "lab_check": "The barriers are unchecked, as we found no measured one for a metal's passage through a known opening. Against related measurements, mostly on supported sheets or bulk crystals, r²SCAN+rVV10 missed two of our marks. Taking a top under the free atom's energy plus 0.3 eV as passable, it gave 4 of 5 reported outcomes (3 of them inferred with DFT's help), but not the only one that was blocked, Au at bilayer silica. For K on graphene it gave a binding 46% (0.46 eV) stronger, and a height just over 7% lower, than those on graphite, against marks of 25% and 7%. It met our marks on 6 bond lengths in graphene's holes (1.2% off on average; 4 are EXAFS fits of N-doped carbon powders) and on adatoms' sites and magnetism (5 of 6 right, but not Co's site).", "known_errors": "The search can miss a lower path or minimum. A second one, with other random starts and twice the effort, moved 5 of 58 random cases' barriers by over 0.1 eV: one down by 0.4 eV (53%), and four up by 8 to 14%. Another learned potential led DFT to a barrier over 0.1 eV lower in 2 of 27 (by 4 to 5%), and to such a deeper minimum in 1 of 28 (by 7% of its binding). Cells about twice as large moved 10 barriers by 0.05 eV on average (1.5% of their mean, but 45% of the smallest), and their binding energies by up to 7%, though the cases that depend most on the k-mesh weren't among them. In 4 cases VASP, on the same structures, differed by up to 0.02 eV in the barrier (at most 8%) and up to 0.13 eV in the binding energy (29% of that one).", "definitions": "A minimum counts if the guest has pulled none of the sheet's atoms from its place and lies within 3.7 Å of the defect's axis, or else only where no other was found. A landing is the lowest such one that an atom dropped from that side relaxed into, which can lie within the sheet, or at which the proposed paths stopped at over 0.5 Å from the middle on that side, if the way from there has the same top. A barrier is the path's top over that landing, so it leaves out the energy to get away again afterwards. The binding energy is the free atom's and the empty sheet's, less that of the deepest minimum that counts, which needn't lie on the path. A height is over the sheet's middle plane, as that lies about the atom. The solid metal is hcp Hf.", "empty_sheet": {"cell": "C69", "unstrained_lattice_constant_A": 2.455, "faces_are_alike": true, "widest_straight_channel_radius_to_the_nuclei_A": 1.91, "buckling_A": 0.0, "cell_moment_muB": {"r²SCAN+rVV10": 1.0, "HSE06+rVV10": 1.0, "rev-vdW-DF2": 1.0, "RPBE": 1.0}, "about_the_moments": "On the finer k-mesh r²SCAN+rVV10 gives the cell 0.5 μB, so these moments, and the splitting of any levels, come partly from the coarser one.", "work_function_of_the_upper_face_eV": 4.8, "about": "This is the lowest form that was found from starts near the plain cut. One whose atoms have hopped to other sites could be lower.", "largest_move_as_the_opening_relaxed_A": 0.47}, "free_atom_moment_muB": {"r²SCAN+rVV10": 2.0, "HSE06+rVV10": 2.0, "rev-vdW-DF2": 2.0, "RPBE": 2.0}, "outcome": "A negative barrier means that those single points put the top's structure under the landing's, so that they show no barrier at that structure. In r²SCAN+rVV10 the opening holds the atom 8.0 eV more tightly than the perfect sheet does, so getting away costs more than passing.", "energies": {"barrier_from_above_eV": {"r²SCAN+rVV10": 0.02, "HSE06+rVV10": -0.01, "rev-vdW-DF2": 0.07, "RPBE": 0.09}, "binding_energy_eV": {"r²SCAN+rVV10": 9.66, "HSE06+rVV10": 9.77, "rev-vdW-DF2": 9.04, "RPBE": 7.99}, "top_over_the_free_atom_eV": {"r²SCAN+rVV10": -9.64, "HSE06+rVV10": -9.78, "rev-vdW-DF2": -8.97, "RPBE": -7.9}, "deepest_minimum_over_the_solid_metal_eV": {"r²SCAN+rVV10": -2.97}, "top_over_the_solid_metal_eV": {"r²SCAN+rVV10": -2.95}, "deepest_minimum_over_an_adatom_on_the_perfect_sheet_eV": {"r²SCAN+rVV10": -8.02, "HSE06+rVV10": -8.15, "rev-vdW-DF2": -7.42, "RPBE": -7.1}, "top_over_an_adatom_on_the_perfect_sheet_eV": {"r²SCAN+rVV10": -8.0, "HSE06+rVV10": -8.15, "rev-vdW-DF2": -7.35, "RPBE": -7.02}}, "agreement": {"barrier_from_above": "The 4 functionals span 0.10 eV, and differ in sign.", "binding_energy": "The 4 functionals span 1.78 eV (18% of r²SCAN+rVV10's value), and agree on the sign.", "top_over_the_free_atom": "The 4 functionals span 1.88 eV (20% of r²SCAN+rVV10's value), and agree on the sign."}, "landing_from_above": {"height_A": 0.31, "nearest_neighbours_A": {"C": [2.08, 2.1, 2.12, 2.34, 2.44, 2.5]}, "guest_hirshfeld_moment_muB": 0.0, "guest_bader_charge_e": 2.15, "sheet_bonds_opened": ["C–C from 1.81 to 2.57 Å", "C–C from 1.84 to 2.58 Å"], "largest_move_of_a_sheet_atom_A": 0.69, "cell_moment_muB": {"r²SCAN+rVV10": 0.0, "HSE06+rVV10": 0.0, "rev-vdW-DF2": 0.0, "RPBE": 0.0}, "work_function_of_the_upper_face_eV": 4.23}, "top_of_the_path": {"height_A": 0.01, "nearest_neighbours_A": {"C": [2.08, 2.08, 2.1, 2.33, 2.46, 2.46]}, "guest_hirshfeld_moment_muB": 0.0, "guest_bader_charge_e": 2.16, "sheet_bonds_opened": ["C–C from 1.81 to 2.59 Å", "C–C from 1.84 to 2.59 Å"], "largest_move_of_a_sheet_atom_A": 0.61, "cell_moment_muB": {"r²SCAN+rVV10": 0.0, "HSE06+rVV10": 0.0, "rev-vdW-DF2": 0.0, "RPBE": 0.0}, "work_function_of_the_upper_face_eV": 4.33, "energy_of_bending_the_sheet_alone_eV": 2.74}, "path": {"about": "From above to below, in r²SCAN+rVV10, without the finer mesh. Energies count from the landing from above, and the images' include the smearing's entropy.", "steps": [{"minimum_eV": 0.0, "height_A": 0.31, "nearest_neighbours_A": {"C": [2.08, 2.1, 2.12, 2.34, 2.44, 2.5]}}, {"hop": "climbed", "top_eV": 0.02, "images_height_A": [0.31, 0.16, 0.01, -0.2, -0.31], "images_eV": [0.0, 0.01, 0.02, 0.01, 0.0], "images_cell_moment_muB": [0, 0, 0, 0, 0]}, {"minimum_eV": 0.0, "height_A": -0.31, "nearest_neighbours_A": {"C": [2.08, 2.1, 2.12, 2.34, 2.44, 2.5]}}], "crosses_this_far_from_the_axis_A": 0.4}, "structures": {"about": "Cartesian positions in Å, from r²SCAN+rVV10, of the guest and of 24 of the sheet's atoms about its way.", "cell": [[14.728, 0.0, 0.0], [-7.364, 12.755, 0.0], [0.0, 0.0, 14.0]], "empty": ["C -1.23 2.19 0.00", "C 0.00 1.60 0.00", "C -1.24 3.63 0.00", "C 2.44 -4.03 0.00", "C 1.39 -1.63 0.00", "C 2.46 -2.60 0.00", "C 2.37 -0.11 0.00", "C 3.69 -0.62 0.00", "C 1.23 2.19 0.00", "C 2.40 1.37 0.00", "C 0.00 4.33 0.00", "C 1.24 3.63 0.00", "C 3.74 -2.02 0.00", "C 3.64 2.16 0.00", "C -3.69 -0.61 0.00", "C -2.44 -4.03 0.00", "C -3.74 -2.02 0.00", "C -2.46 -2.60 0.00", "C -2.38 -0.10 0.00", "C -3.65 2.17 0.00", "C -2.40 1.37 0.00", "C 0.00 -3.87 0.00", "C -1.38 -1.64 0.00", "C 0.00 -2.23 0.00"], "landing_from_above": ["Hf -0.03 -0.43 0.35", "C -1.22 2.32 -0.07", "C -0.01 1.63 -0.18", "C -1.23 3.72 -0.08", "C 2.46 -4.14 0.15", "C 1.23 -2.10 0.48", "C 2.46 -2.73 0.29", "C 2.38 0.14 -0.03", "C 3.61 -0.55 0.07", "C 1.21 2.31 -0.16", "C 2.44 1.55 -0.09", "C 0.00 4.43 -0.11", "C 1.23 3.72 -0.13", "C 3.67 -1.98 0.20", "C 3.67 2.26 -0.07", "C -3.62 -0.54 0.14", "C -2.45 -4.13 -0.09", "C -3.66 -1.97 0.00", "C -2.44 -2.71 -0.11", "C -2.40 0.17 0.29", "C -3.68 2.27 0.02", "C -2.45 1.57 0.07", "C 0.01 -4.17 0.03", "C -1.21 -2.07 -0.16", "C 0.01 -2.75 0.12"], "top_of_the_path": ["Hf 0.00 -0.44 0.00", "C -1.22 2.33 0.03", "C 0.00 1.66 -0.03", "C -1.23 3.74 0.01", "C 2.46 -4.14 0.13", "C 1.22 -2.10 0.34", "C 2.45 -2.72 0.21", "C 2.38 0.15 -0.18", "C 3.61 -0.55 -0.05", "C 1.21 2.33 -0.06", "C 2.44 1.56 -0.10", "C 0.00 4.43 -0.01", "C 1.23 3.73 -0.03", "C 3.66 -1.98 0.10", "C 3.67 2.27 -0.05", "C -3.61 -0.55 0.04", "C -2.46 -4.14 -0.11", "C -3.66 -1.98 -0.09", "C -2.45 -2.72 -0.20", "C -2.38 0.16 0.17", "C -3.67 2.27 0.04", "C -2.44 1.56 0.08", "C 0.00 -4.19 0.01", "C -1.21 -2.10 -0.33", "C 0.00 -2.77 0.01"]}, "run_times": ["relaxation with r²SCAN+rVV10 in our DFT code (2 atoms): 4 s on 8 vCPUs (AMD EPYC).", "starting structures, relaxed by the learned potential PET-MAD-S 1.6 (69 atoms): 50 s on 4 vCPUs (AMD EPYC).", "r²SCAN+rVV10 relaxations in our DFT code, with searches for lower electronic states, 21 runs (69 to 70 atoms): 84 to 588 s each on 16 vCPUs (AMD EPYC).", "a search for resting places and paths, by the learned potential PET-MAD-S 1.6 (70 atoms): 137 s on 8 vCPUs (AMD EPYC).", "r²SCAN+rVV10 climbing elastic band in our DFT code, with a search for lower electronic states at its top, 2 runs (70 atoms): 195 to 314 s each on 16 vCPUs (AMD EPYC).", "single points in our DFT code, with searches for lower electronic states, by r²SCAN+rVV10, rev-vdW-DF2, RPBE, 4 runs (1 to 70 atoms): 77 to 467 s each on 16 vCPUs (AMD EPYC).", "HSE06+rVV10 single point in our DFT code, started from r²SCAN+rVV10's, with searches for lower electronic states, 4 runs (1 to 70 atoms): 19 to 27 s each on one H200.", "single points in our DFT code, with searches for lower electronic states, by r²SCAN+rVV10 (69 atoms): 152 s on 16 vCPUs (AMD EPYC).", "r²SCAN+rVV10 relaxation of the solid metal in our DFT code (2 atoms): 21 s on 8 vCPUs (AMD EPYC)."]}